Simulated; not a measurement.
{"series": "on several surfaces: first AlMe₃ monomer binds at X–H and loses Me as CH₄; and in this step H₂O replaces the grafted group's Me with OH, releasing CH₄", "what_changes": "the surface", "about": "These values are gathered from the members' own records, and the series may have further members that aren't given here. A pair of members is compared in the methods that have both. The methods disagree on it if two put it in opposite orders, each by more than any stated margin, and it's otherwise too close to tell if one is within that margin. Signs are counted likewise. A percentage is null where the mean size is within the margin. Agreement between methods doesn't show that they're right.", "quantities": [{"quantity": "the barrier from the lowest earlier minimum on the surface to the saddle, in eV", "methods_and_checks": ["Plane-wave PAW DFT on slabs in VASP 6.6.1, with no zero-point terms. A learned potential proposed the structures, r²SCAN+rVV10 converged them, and any other method is a single point on those. This sort of step missed our check against measurements. Against 4 measured apparent activation energies, of silanes with silica's OH and of water with Al–CH₃, with zero-point terms added, r²SCAN+rVV10 was off by 0.27 eV on average (31% of their mean size), and too low in 2. On the same structures the error was 0.26 eV (30%) in HSE06-D3(BJ), 0.28 eV (33%) in rev-vdW-DF2, 0.48 eV (56%) in RPBE. Of 5 differences over 0.3 eV between those cases, r²SCAN+rVV10 had the right sign in 3, and was off by 0.45 eV (55%) on average. One reference was measured in supercritical CO₂, and one is our slope through two measured rates. No barrier of a metal precursor, or on a nitride, was checked. As a rough test of energies, one molecule's ligand exchanges in r²SCAN+rVV10 released this share of a whole cycle's measured heat, which includes the film's condensation: 72% for Al₂O₃. These checks, and any counts of repeated searches, are from calculations in our DFT code, another code. On our DFT code's structures for 81 cases, VASP's barriers and energies differed from that code's by a mean 0.016 eV in r²SCAN+rVV10 (1.4% of their mean size), by 0.009 eV or less in HSE06-D3(BJ) and RPBE (under 1%), and by 0.031 eV in rev-vdW-DF2 (3%). In the 38 quickest of 64 cases that were repeated whole, r²SCAN+rVV10's values differed by a median 0.013 eV (1%). But three of those searches ended with another path or site, and had values up to fourfold, or 1.5 eV, apart. RPBE has no dispersion term, so can put a state that dispersion binds, as it does a large adsorbed molecule, far too high. The methods' agreement is therefore also counted without it."], "members": [{"member": "amorphous Ta₂O₅ with 4.7 OH per nm²", "note": "Its own record lists a doubt. It lies at whichever site of one amorphous patch its own search chose, so a difference from another member can be that of their sites.", "r²SCAN+rVV10": 1.04, "HSE06-D3(BJ)": 1.1, "rev-vdW-DF2": 0.99, "RPBE": 1.01}, {"member": "hydroxylated monoclinic HfO₂(-111), with 2.3 terminal OH and 2.3 bridging OH per nm²", "note": "Its own record lists a doubt. It counts from the gas bound at another site.", "r²SCAN+rVV10": 0.99, "HSE06-D3(BJ)": 1.04, "rev-vdW-DF2": 0.94, "RPBE": 0.85}, {"member": "hydroxylated monoclinic HfO₂(001), with 7.6 bridging OH per nm²", "note": "Its own record lists a doubt. It counts from the gas bound at another site.", "r²SCAN+rVV10": 1.14, "HSE06-D3(BJ)": 1.17, "rev-vdW-DF2": 1.08, "RPBE": 1.11}], "agreement": {"margin": 0.03, "all methods but RPBE": {"on_each_member's_sign": {"agree": 3, "disagree": 0}, "on_each_pair's_order": {"agree": 3, "disagree": 0}}, "all methods": {"on_each_member's_sign": {"agree": 3, "disagree": 0}, "on_each_pair's_order": {"agree": 3, "disagree": 0}}, "HSE06-D3(BJ) against r²SCAN+rVV10": {"on_each_member's_sign": {"agree": 3, "disagree": 0}, "on_each_pair's_order": {"agree": 3, "disagree": 0}, "mean_difference": 0.0467, "mean_absolute_difference_as_percent_of_the_mean_size": 4.4, "mean_absolute_difference_in_changes_between_members_as_percent_of_their_mean_size": 20.0}, "rev-vdW-DF2 against r²SCAN+rVV10": {"on_each_member's_sign": {"agree": 3, "disagree": 0}, "on_each_pair's_order": {"agree": 3, "disagree": 0}, "mean_difference": -0.0533, "mean_absolute_difference_as_percent_of_the_mean_size": 5.0, "mean_absolute_difference_in_changes_between_members_as_percent_of_their_mean_size": 6.7}, "RPBE against r²SCAN+rVV10": {"on_each_member's_sign": {"agree": 3, "disagree": 0}, "on_each_pair's_order": {"agree": 3, "disagree": 0}, "mean_difference": -0.0667, "mean_absolute_difference_as_percent_of_the_mean_size": 6.3, "mean_absolute_difference_in_changes_between_members_as_percent_of_their_mean_size": 73.3}}}, {"quantity": "the largest rise on the whole way from the reactants to the products, any desorption included, in eV", "methods_and_checks": ["Plane-wave PAW DFT on slabs in VASP 6.6.1, with no zero-point terms. A learned potential proposed the structures, r²SCAN+rVV10 converged them, and any other method is a single point on those. This sort of step missed our check against measurements. Against 4 measured apparent activation energies, of silanes with silica's OH and of water with Al–CH₃, with zero-point terms added, r²SCAN+rVV10 was off by 0.27 eV on average (31% of their mean size), and too low in 2. On the same structures the error was 0.26 eV (30%) in HSE06-D3(BJ), 0.28 eV (33%) in rev-vdW-DF2, 0.48 eV (56%) in RPBE. Of 5 differences over 0.3 eV between those cases, r²SCAN+rVV10 had the right sign in 3, and was off by 0.45 eV (55%) on average. One reference was measured in supercritical CO₂, and one is our slope through two measured rates. No barrier of a metal precursor, or on a nitride, was checked. As a rough test of energies, one molecule's ligand exchanges in r²SCAN+rVV10 released this share of a whole cycle's measured heat, which includes the film's condensation: 72% for Al₂O₃. These checks, and any counts of repeated searches, are from calculations in our DFT code, another code. On our DFT code's structures for 81 cases, VASP's barriers and energies differed from that code's by a mean 0.016 eV in r²SCAN+rVV10 (1.4% of their mean size), by 0.009 eV or less in HSE06-D3(BJ) and RPBE (under 1%), and by 0.031 eV in rev-vdW-DF2 (3%). In the 38 quickest of 64 cases that were repeated whole, r²SCAN+rVV10's values differed by a median 0.013 eV (1%). But three of those searches ended with another path or site, and had values up to fourfold, or 1.5 eV, apart. RPBE has no dispersion term, so can put a state that dispersion binds, as it does a large adsorbed molecule, far too high. The methods' agreement is therefore also counted without it."], "members": [{"member": "amorphous Ta₂O₅ with 4.7 OH per nm²", "note": "Its own record lists a doubt. It lies at whichever site of one amorphous patch its own search chose, so a difference from another member can be that of their sites.", "r²SCAN+rVV10": 1.04, "HSE06-D3(BJ)": 1.1, "rev-vdW-DF2": 0.99, "RPBE": 1.01}, {"member": "hydroxylated monoclinic HfO₂(-111), with 2.3 terminal OH and 2.3 bridging OH per nm²", "note": "Its own record lists a doubt. It counts from the gas bound at another site.", "r²SCAN+rVV10": 0.99, "HSE06-D3(BJ)": 1.04, "rev-vdW-DF2": 0.94, "RPBE": 0.85}, {"member": "hydroxylated monoclinic HfO₂(001), with 7.6 bridging OH per nm²", "note": "Its own record lists a doubt. It counts from the gas bound at another site.", "r²SCAN+rVV10": 1.14, "HSE06-D3(BJ)": 1.17, "rev-vdW-DF2": 1.08, "RPBE": 1.11}], "agreement": {"margin": 0.03, "all methods but RPBE": {"on_each_member's_sign": {"agree": 3, "disagree": 0}, "on_each_pair's_order": {"agree": 3, "disagree": 0}}, "all methods": {"on_each_member's_sign": {"agree": 3, "disagree": 0}, "on_each_pair's_order": {"agree": 3, "disagree": 0}}, "HSE06-D3(BJ) against r²SCAN+rVV10": {"on_each_member's_sign": {"agree": 3, "disagree": 0}, "on_each_pair's_order": {"agree": 3, "disagree": 0}, "mean_difference": 0.0467, "mean_absolute_difference_as_percent_of_the_mean_size": 4.4, "mean_absolute_difference_in_changes_between_members_as_percent_of_their_mean_size": 20.0}, "rev-vdW-DF2 against r²SCAN+rVV10": {"on_each_member's_sign": {"agree": 3, "disagree": 0}, "on_each_pair's_order": {"agree": 3, "disagree": 0}, "mean_difference": -0.0533, "mean_absolute_difference_as_percent_of_the_mean_size": 5.0, "mean_absolute_difference_in_changes_between_members_as_percent_of_their_mean_size": 6.7}, "RPBE against r²SCAN+rVV10": {"on_each_member's_sign": {"agree": 3, "disagree": 0}, "on_each_pair's_order": {"agree": 3, "disagree": 0}, "mean_difference": -0.0667, "mean_absolute_difference_as_percent_of_the_mean_size": 6.3, "mean_absolute_difference_in_changes_between_members_as_percent_of_their_mean_size": 73.3}}}, {"quantity": "the saddle's energy from the gas, in eV", "methods_and_checks": ["Plane-wave PAW DFT on slabs in VASP 6.6.1, with no zero-point terms. A learned potential proposed the structures, r²SCAN+rVV10 converged them, and any other method is a single point on those. This sort of step missed our check against measurements. Against 4 measured apparent activation energies, of silanes with silica's OH and of water with Al–CH₃, with zero-point terms added, r²SCAN+rVV10 was off by 0.27 eV on average (31% of their mean size), and too low in 2. On the same structures the error was 0.26 eV (30%) in HSE06-D3(BJ), 0.28 eV (33%) in rev-vdW-DF2, 0.48 eV (56%) in RPBE. Of 5 differences over 0.3 eV between those cases, r²SCAN+rVV10 had the right sign in 3, and was off by 0.45 eV (55%) on average. One reference was measured in supercritical CO₂, and one is our slope through two measured rates. No barrier of a metal precursor, or on a nitride, was checked. As a rough test of energies, one molecule's ligand exchanges in r²SCAN+rVV10 released this share of a whole cycle's measured heat, which includes the film's condensation: 72% for Al₂O₃. These checks, and any counts of repeated searches, are from calculations in our DFT code, another code. On our DFT code's structures for 81 cases, VASP's barriers and energies differed from that code's by a mean 0.016 eV in r²SCAN+rVV10 (1.4% of their mean size), by 0.009 eV or less in HSE06-D3(BJ) and RPBE (under 1%), and by 0.031 eV in rev-vdW-DF2 (3%). In the 38 quickest of 64 cases that were repeated whole, r²SCAN+rVV10's values differed by a median 0.013 eV (1%). But three of those searches ended with another path or site, and had values up to fourfold, or 1.5 eV, apart. RPBE has no dispersion term, so can put a state that dispersion binds, as it does a large adsorbed molecule, far too high. The methods' agreement is therefore also counted without it."], "members": [{"member": "amorphous Ta₂O₅ with 4.7 OH per nm²", "note": "Its own record lists a doubt. It lies at whichever site of one amorphous patch its own search chose, so a difference from another member can be that of their sites.", "r²SCAN+rVV10": 0.01, "HSE06-D3(BJ)": 0.24, "rev-vdW-DF2": 0.14, "RPBE": 0.72}, {"member": "hydroxylated monoclinic HfO₂(-111), with 2.3 terminal OH and 2.3 bridging OH per nm²", "note": "Its own record lists a doubt.", "r²SCAN+rVV10": -0.46, "HSE06-D3(BJ)": -0.3, "rev-vdW-DF2": -0.34, "RPBE": 0.15}, {"member": "hydroxylated monoclinic HfO₂(001), with 7.6 bridging OH per nm²", "note": "Its own record lists a doubt.", "r²SCAN+rVV10": -0.01, "HSE06-D3(BJ)": 0.17, "rev-vdW-DF2": 0.09, "RPBE": 0.74}], "agreement": {"margin": 0.03, "all methods but RPBE": {"on_each_member's_sign": {"agree": 1, "disagree": 0, "too_close_to_tell": 2}, "on_each_pair's_order": {"agree": 2, "disagree": 0, "too_close_to_tell": 1}}, "all methods": {"on_each_member's_sign": {"agree": 0, "disagree": 1, "too_close_to_tell": 2}, "on_each_pair's_order": {"agree": 2, "disagree": 0, "too_close_to_tell": 1}}, "HSE06-D3(BJ) against r²SCAN+rVV10": {"on_each_member's_sign": {"agree": 1, "disagree": 0, "too_close_to_tell": 2}, "on_each_pair's_order": {"agree": 2, "disagree": 0, "too_close_to_tell": 1}, "mean_difference": 0.19, "mean_absolute_difference_as_percent_of_the_mean_size": 118.8, "mean_absolute_difference_in_changes_between_members_as_percent_of_their_mean_size": 14.9}, "rev-vdW-DF2 against r²SCAN+rVV10": {"on_each_member's_sign": {"agree": 1, "disagree": 0, "too_close_to_tell": 2}, "on_each_pair's_order": {"agree": 2, "disagree": 0, "too_close_to_tell": 1}, "mean_difference": 0.117, "mean_absolute_difference_as_percent_of_the_mean_size": 72.9, "mean_absolute_difference_in_changes_between_members_as_percent_of_their_mean_size": 6.4}, "RPBE against r²SCAN+rVV10": {"on_each_member's_sign": {"agree": 0, "disagree": 1, "too_close_to_tell": 2}, "on_each_pair's_order": {"agree": 2, "disagree": 0, "too_close_to_tell": 1}, "mean_difference": 0.69, "mean_absolute_difference_as_percent_of_the_mean_size": 431.2, "mean_absolute_difference_in_changes_between_members_as_percent_of_their_mean_size": 29.8}}}, {"quantity": "the adsorption energy, in eV", "methods_and_checks": ["Plane-wave PAW DFT on slabs in VASP 6.6.1, with no zero-point terms. A learned potential proposed the structures, r²SCAN+rVV10 converged them, and any other method is a single point on those. This sort of step missed our check against measurements. Against 4 measured apparent activation energies, of silanes with silica's OH and of water with Al–CH₃, with zero-point terms added, r²SCAN+rVV10 was off by 0.27 eV on average (31% of their mean size), and too low in 2. On the same structures the error was 0.26 eV (30%) in HSE06-D3(BJ), 0.28 eV (33%) in rev-vdW-DF2, 0.48 eV (56%) in RPBE. Of 5 differences over 0.3 eV between those cases, r²SCAN+rVV10 had the right sign in 3, and was off by 0.45 eV (55%) on average. One reference was measured in supercritical CO₂, and one is our slope through two measured rates. No barrier of a metal precursor, or on a nitride, was checked. As a rough test of energies, one molecule's ligand exchanges in r²SCAN+rVV10 released this share of a whole cycle's measured heat, which includes the film's condensation: 72% for Al₂O₃. These checks, and any counts of repeated searches, are from calculations in our DFT code, another code. On our DFT code's structures for 81 cases, VASP's barriers and energies differed from that code's by a mean 0.016 eV in r²SCAN+rVV10 (1.4% of their mean size), by 0.009 eV or less in HSE06-D3(BJ) and RPBE (under 1%), and by 0.031 eV in rev-vdW-DF2 (3%). In the 38 quickest of 64 cases that were repeated whole, r²SCAN+rVV10's values differed by a median 0.013 eV (1%). But three of those searches ended with another path or site, and had values up to fourfold, or 1.5 eV, apart. RPBE has no dispersion term, so can put a state that dispersion binds, as it does a large adsorbed molecule, far too high. The methods' agreement is therefore also counted without it."], "members": [{"member": "amorphous Ta₂O₅ with 4.7 OH per nm²", "note": "Its own record lists a doubt. It lies at whichever site of one amorphous patch its own search chose, so a difference from another member can be that of their sites.", "r²SCAN+rVV10": -1.03, "HSE06-D3(BJ)": -0.86, "rev-vdW-DF2": -0.85, "RPBE": -0.28}, {"member": "hydroxylated monoclinic HfO₂(-111), with 2.3 terminal OH and 2.3 bridging OH per nm²", "note": "Its own record lists a doubt.", "r²SCAN+rVV10": -1.44, "HSE06-D3(BJ)": -1.34, "rev-vdW-DF2": -1.28, "RPBE": -0.7}, {"member": "hydroxylated monoclinic HfO₂(001), with 7.6 bridging OH per nm²", "note": "Its own record lists a doubt.", "r²SCAN+rVV10": -1.14, "HSE06-D3(BJ)": -1.0, "rev-vdW-DF2": -0.98, "RPBE": -0.36}], "agreement": {"margin": 0.03, "all methods but RPBE": {"on_each_member's_sign": {"agree": 3, "disagree": 0}, "on_each_pair's_order": {"agree": 3, "disagree": 0}}, "all methods": {"on_each_member's_sign": {"agree": 3, "disagree": 0}, "on_each_pair's_order": {"agree": 3, "disagree": 0}}, "HSE06-D3(BJ) against r²SCAN+rVV10": {"on_each_member's_sign": {"agree": 3, "disagree": 0}, "on_each_pair's_order": {"agree": 3, "disagree": 0}, "mean_difference": 0.137, "mean_absolute_difference_as_percent_of_the_mean_size": 11.4, "mean_absolute_difference_in_changes_between_members_as_percent_of_their_mean_size": 17.1}, "rev-vdW-DF2 against r²SCAN+rVV10": {"on_each_member's_sign": {"agree": 3, "disagree": 0}, "on_each_pair's_order": {"agree": 3, "disagree": 0}, "mean_difference": 0.167, "mean_absolute_difference_as_percent_of_the_mean_size": 13.9, "mean_absolute_difference_in_changes_between_members_as_percent_of_their_mean_size": 4.9}, "RPBE against r²SCAN+rVV10": {"on_each_member's_sign": {"agree": 3, "disagree": 0}, "on_each_pair's_order": {"agree": 3, "disagree": 0}, "mean_difference": 0.757, "mean_absolute_difference_as_percent_of_the_mean_size": 62.9, "mean_absolute_difference_in_changes_between_members_as_percent_of_their_mean_size": 9.8}}}, {"quantity": "the reaction energy, in eV", "methods_and_checks": ["Plane-wave PAW DFT on slabs in VASP 6.6.1, with no zero-point terms. A learned potential proposed the structures, r²SCAN+rVV10 converged them, and any other method is a single point on those. This sort of step missed our check against measurements. Against 4 measured apparent activation energies, of silanes with silica's OH and of water with Al–CH₃, with zero-point terms added, r²SCAN+rVV10 was off by 0.27 eV on average (31% of their mean size), and too low in 2. On the same structures the error was 0.26 eV (30%) in HSE06-D3(BJ), 0.28 eV (33%) in rev-vdW-DF2, 0.48 eV (56%) in RPBE. Of 5 differences over 0.3 eV between those cases, r²SCAN+rVV10 had the right sign in 3, and was off by 0.45 eV (55%) on average. One reference was measured in supercritical CO₂, and one is our slope through two measured rates. No barrier of a metal precursor, or on a nitride, was checked. As a rough test of energies, one molecule's ligand exchanges in r²SCAN+rVV10 released this share of a whole cycle's measured heat, which includes the film's condensation: 72% for Al₂O₃. These checks, and any counts of repeated searches, are from calculations in our DFT code, another code. On our DFT code's structures for 81 cases, VASP's barriers and energies differed from that code's by a mean 0.016 eV in r²SCAN+rVV10 (1.4% of their mean size), by 0.009 eV or less in HSE06-D3(BJ) and RPBE (under 1%), and by 0.031 eV in rev-vdW-DF2 (3%). In the 38 quickest of 64 cases that were repeated whole, r²SCAN+rVV10's values differed by a median 0.013 eV (1%). But three of those searches ended with another path or site, and had values up to fourfold, or 1.5 eV, apart. RPBE has no dispersion term, so can put a state that dispersion binds, as it does a large adsorbed molecule, far too high. The methods' agreement is therefore also counted without it."], "members": [{"member": "amorphous Ta₂O₅ with 4.7 OH per nm²", "note": "Its own record lists a doubt. It lies at whichever site of one amorphous patch its own search chose, so a difference from another member can be that of their sites.", "r²SCAN+rVV10": -1.52, "HSE06-D3(BJ)": -1.39, "rev-vdW-DF2": -1.44, "RPBE": -1.46}, {"member": "hydroxylated monoclinic HfO₂(-111), with 2.3 terminal OH and 2.3 bridging OH per nm²", "note": "Its own record lists a doubt.", "r²SCAN+rVV10": -2.34, "HSE06-D3(BJ)": -2.18, "rev-vdW-DF2": -2.23, "RPBE": -2.18}, {"member": "hydroxylated monoclinic HfO₂(001), with 7.6 bridging OH per nm²", "note": "Its own record lists a doubt.", "r²SCAN+rVV10": -2.58, "HSE06-D3(BJ)": -2.41, "rev-vdW-DF2": -2.47, "RPBE": -2.55}], "agreement": {"margin": 0.03, "all methods but RPBE": {"on_each_member's_sign": {"agree": 3, "disagree": 0}, "on_each_pair's_order": {"agree": 3, "disagree": 0}}, "all methods": {"on_each_member's_sign": {"agree": 3, "disagree": 0}, "on_each_pair's_order": {"agree": 3, "disagree": 0}}, "HSE06-D3(BJ) against r²SCAN+rVV10": {"on_each_member's_sign": {"agree": 3, "disagree": 0}, "on_each_pair's_order": {"agree": 3, "disagree": 0}, "mean_difference": 0.153, "mean_absolute_difference_as_percent_of_the_mean_size": 7.1, "mean_absolute_difference_in_changes_between_members_as_percent_of_their_mean_size": 3.8}, "rev-vdW-DF2 against r²SCAN+rVV10": {"on_each_member's_sign": {"agree": 3, "disagree": 0}, "on_each_pair's_order": {"agree": 3, "disagree": 0}, "mean_difference": 0.1, "mean_absolute_difference_as_percent_of_the_mean_size": 4.7, "mean_absolute_difference_in_changes_between_members_as_percent_of_their_mean_size": 2.8}, "RPBE against r²SCAN+rVV10": {"on_each_member's_sign": {"agree": 3, "disagree": 0}, "on_each_pair's_order": {"agree": 3, "disagree": 0}, "mean_difference": 0.0833, "mean_absolute_difference_as_percent_of_the_mean_size": 3.9, "mean_absolute_difference_in_changes_between_members_as_percent_of_their_mean_size": 12.3}}}]}